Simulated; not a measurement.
{"formula": "KPH2S4", "space_group": "I222", "property": "refractive index and optical absorption", "method": {"name": "r²SCAN by independent particles, moved to HSE06's gap, without excitons, local fields, phonons or spin–orbit coupling", "program": "dft", "known_error": "In our tests on 54 crystals with direct gaps over 1.2 eV, it missed the refractive index measured below the gap by 3% on average, while Abbe numbers were about a quarter too high, and absorption near the edge was often only half the measured."}, "notes": ["Local fields, which are strong in a molecule or a molecular ion, would lower the index most along its bonds, and can halve the birefringence.", "The onsets share the error of HSE06's gap. In our tests on 150 semiconductors to which it gave 1 to 4 eV, HSE06 missed the measured gap by 0.3 eV on average, and was up to about 1 eV too narrow in ionic ones.", "Coordinates of k are in the reciprocal axes of the conventional cell.", "The remaining notes are on the crystal's structure and ground state.", "The gap in r²SCAN is typically 20 to 30% too narrow, by our tests."], "structure": {"cell": {"a": 4.975, "b": 7.827, "c": 8.279}, "sites": [["K", "2a", 0, 0, 0], ["P", "2c", 0, 0, 0.5], ["H", "4j", 0, 0.5, 0.1445], ["S", "8k", 0.2485, 0.1421, 0.354]], "relaxed_in": "r²SCAN", "starting_structure": "a calculated one from the Alexandria database"}, "values": {"refractive_index_at_long_wavelengths": 2.13, "electronic_permittivity": 4.53, "refractive_index_at_589_nm": 2.21, "refractive_index_at_589_nm_by_polarisation": {"along a": 2.43, "along b": 2.15, "along c": 2.04}, "birefringence_at_long_wavelengths": 0.336, "birefringence_at_589_nm": 0.388, "abbe_number": 19, "onset_of_direct_absorption_at_1_per_μm_eV": 3.92, "onset_above_band_gap_eV": 0.4, "onset_of_direct_absorption_at_10_per_μm_eV": 4.49, "direct_absorption_at_589_nm_per_μm": 0, "efficiency_of_an_ideal_solar_cell_0.5_μm_thick_by_direct_absorption_percent": 0.1}, "ground_state": {"method": "r²SCAN", "program": "dft", "energy_above_hull_meV_per_atom": 57, "magnetic_order": "none"}, "notes_on_the_results": {"notes": ["Every transition is moved up by 0.77 eV, which makes the least direct gap 3.86 eV, as in HSE06. The band gap in HSE06 is 3.52 eV, and without phonons nothing is absorbed between the two.", "The transition across r²SCAN's least direct gap, at the zone-boundary point k = (0, 0, 1), is forbidden or nearly so: its Kane energy 2|p|²/m is under 0.01 eV. The first transition at that point whose mean Kane energy is 1 eV or more lies 2.04 eV higher.", "Some polarisation reaches 1 per μm at 3.89 eV, and at 4.12 eV all of them do, a spread of 0.23 eV. By axis, it is first reached at 4.12 eV along a, 3.89 eV along b and 3.89 eV along c.", "Up to 11 eV, the mean ε₂, smoothed by 0.1 eV, has 5 peaks, of which the lowest in energy and the most prominent are 6.5 at 5.4 eV, 7.4 at 6.2 eV, 5.8 at 7.0 eV and 6.8 at 8.8 eV."]}, "run_times": {"this_property": ["HSE06 single point with band energies (8 atoms, 75 k-points, bands at 7 k-points): 13 s on 16 vCPUs (Intel Xeon).", "r²SCAN single point with independent-particle optics (8 atoms, 96 k-points, 48-point k-mesh for the optics, 52 bands, k·p interpolation between the k-points): 32 s on 4 vCPUs (Intel Xeon).", "r²SCAN single point with independent-particle optics (8 atoms, 96 k-points, 1 k-point for the optics, 16 empty bands): 13 s on 4 vCPUs (Intel Xeon).", "Together these used 6.5 vCPU-minutes."]}}